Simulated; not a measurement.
{"formula": "Ba3NiSb2O9", "space_group": "P6_3/mmc", "property": "electric field gradients and quadrupole couplings", "method": {"name": "r²SCAN+U (U = 2.4 eV on Ni)", "program": "our DFT code", "known_error": "In our tests on 74 crystals, none a known magnet or with a U, 83 quadrupole couplings lay typically 10% from the measured ones, but small ones can be far off, and in four salts with nearly degenerate d orbitals Fe's Mössbauer splittings were mostly 1.6 to 3 times too large."}, "notes": ["The gradients are for atoms at rest. Vzz is the tensor's principal value of largest size. A coupling is the size of eQVzz/h, for the isotope's tabulated quadrupole moment Q (Stone, IAEA, INDC(NDS)-0833, 2021). A site's number counts its element's sites in the structure's order.", "Spin–orbit coupling is left out, which can move the gradients at and beside Sb. In our tests it moved some heavy elements' by next to nothing, and Bi's in Bi₂Se₃ by over half.", "The gradient at Ni is less sure than the known error says. In our repeats of gradients over 0.3 × 10²¹ V/m² that passed our other checks, our DFT code's and VASP's sizes differed by over a quarter at 17 of 48 sites of Ni and 12 of 44 of Ir, against 4% of all others.", "The gradients are those of the magnetic state, whose order, uneven filling of the orbitals or slight distortion can give a site a gradient or an asymmetry that the structure's symmetry forbids. Where it makes a site's atoms differ, the largest is given. An NQR line leaves out the hyperfine field of that order, which would split it.", "The remaining notes are on the crystal's structure and ground state.", "In our tests on oxides of divalent Mn or Ni, the gap in r²SCAN with a U was mostly too narrow, by up to 1.8 eV.", "r²SCAN+U can choose the wrong magnetic order, or give one to a crystal that really has none."], "caution": "The crystal's structure or ground state is in some doubt; see the notes after the results.", "values": {"sites": {"Ba1": {"Vzz_1e21_V_per_m2": -1.08, "asymmetry": 0.0, "isotope": "137Ba", "quadrupole_coupling_size_MHz": 6.16, "highest_NQR_line_MHz": 3.08}, "Ba2": {"Vzz_1e21_V_per_m2": 5.37, "asymmetry": 0.0, "isotope": "137Ba", "quadrupole_coupling_size_MHz": 30.7, "highest_NQR_line_MHz": 15.3}, "Ni": {"Vzz_1e21_V_per_m2": -0.088, "asymmetry": 0.13, "isotope": "61Ni", "quadrupole_coupling_size_MHz": 0.344, "highest_NQR_line_MHz": 0.172}, "Sb": {"Vzz_1e21_V_per_m2": 1.38, "asymmetry": 0.1, "Vzz_axis": "along c", "isotope": "121Sb", "quadrupole_coupling_size_MHz": 18.2, "highest_NQR_line_MHz": 5.44}, "O1": {"Vzz_1e21_V_per_m2": -7.66, "asymmetry": 0.6, "isotope": "17O", "quadrupole_coupling_size_MHz": 4.74, "highest_NQR_line_MHz": 1.34}, "O2": {"Vzz_1e21_V_per_m2": 10.7, "asymmetry": 0.01, "isotope": "17O", "quadrupole_coupling_size_MHz": 6.6, "highest_NQR_line_MHz": 1.98}}}, "structure": {"cell": {"a": 5.85, "c": 14.449}, "sites": [["Ba", "2b", 0, 0, 0.25], ["Ba", "4f", "1/3", "2/3", 0.0876], ["Ni", "2a", 0, 0, 0], ["Sb", "4f", "1/3", "2/3", 0.6513], ["O", "6h", 0.5183, 0.0366, 0.25], ["O", "12k", 0.1689, 0.3378, 0.5838]], "relaxed_in": "r²SCAN+U (U = 2.4 eV on Ni)", "starting_structure": "a calculated one from the Materials Project"}, "ground_state": {"method": "r²SCAN+U", "program": "our DFT code", "energy_above_hull_meV_per_atom": 0, "magnetic_order": "antiferromagnetic"}, "notes_on_the_results": {"notes": ["Among the atoms of Sb, Vzz lies along 2 different directions.", "By Löwdin's projections, Sb's p orbital along the axis of Vzz holds 0.61 electrons, and the two across it 0.61 each on average. These counts move charge from anions to cations, so they compare only between sites with like neighbours, and to about 0.03 electron. In our tests an imbalance of under 0.2 electron followed the gradient poorly.", "The remaining notes are on the crystal's structure and ground state.", "A non-collinear magnetic order, of which none was calculated, is likely to be lower."]}, "run_times": {"this_property": ["Our DFT code, r²SCAN+U single point with electric field gradients (60 atoms, 72 k-points, spin-polarised): 2.3 min on 16 vCPUs (AMD EPYC).", "Our DFT code, r²SCAN+U single point (60 atoms, 72 k-points, spin-polarised): 2.9 min on 16 vCPUs (AMD EPYC).", "Together these used 84 vCPU-minutes."]}}